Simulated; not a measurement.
{"material": "amorphous Ta₂O₅", "defect": "Gd in place of Ta", "method": "These results are calculated by density functional theory, in the hybrid HSE06 unless a key names another functional. The film is modelled by 6 periodic cells, with no surface, which were chosen from 8 for a low energy and a wide gap. First the learned potential PET-MAD-S 1.6 quenched them from the melt at about 70 K/ps, with springs to keep hot anions from pairing. r²SCAN then aged each by keeping whichever of over 100 local disturbances lowered it, and r²SCAN+rVV10 relaxed it to zero stress. Plain r²SCAN then relaxed its atoms once more. Each site is a random Ta atom of a cell. The film only relaxes about the defect, and isn't melted or annealed with it, so an impurity that was there during growth may be bonded otherwise. Our plane-wave PAW DFT code relaxed each charge at fixed volume and spin, first in r²SCAN (500 eV) from distorted starts and from the neighbouring charges' structures, and then in HSE06 (450 eV) from the best of those, at Γ. Spin–orbit coupling and zero-point motion are left out. Charged cells have Kumagai and Oba's correction, and vertical levels that of Gake et al., both in our own code, with the film's dielectric constants from perturbation theory in r²SCAN, at Γ in one to three of its cells.", "known_error": "In our tests, mostly on vacancies, H and main-group guests in oxides and nitrides, a site's thermodynamic level in HSE06 moved by 0.05 eV in VASP at the same structures (root mean square), by 0.2 in a cell four times as large, and by 0.2 with 60% more starts, which moved a mean of six sites by 0.1. Most hardly moved, and a few by 1 eV or more. Those starts moved HSE06's vertical levels by 0.4 eV, and formation energies in both HSE06 and r²SCAN by 0.2, apart from two sites in Si₃N₄. Where we compared them, HSE06's gaps of such cells lay from about 1.5 eV under measured ones (SiO₂ and AlN) to about 1 over (Nb₂O₅), so whether a level near an edge is in a real film's gap isn't settled.", "check_against_measurements": "In HSE06, eleven vertical levels in amorphous oxides were 0.9 eV from measured absorption, photoemission and detrapping energies (root mean square), which misses our bar of 0.6, though an absorption also has the attraction that these leave out. The error in a change was 1.2 eV, against 2.1 for predicting none. HSE06's thermodynamic levels in two silicate glasses failed against redox potentials in melts: under 80% of pairs were in order, and changes were worse than predicting none. A melt compensates each charge and these cells don't, and the errors follow the defect's charge, by about 1 eV for each unit.", "warnings": ["Where a relaxed state has an unpaired hole on the film's anions, its spin was only tried parallel to the 4f shell's."], "definitions": "A level is the Fermi level at which two relaxed charges are equal in energy, whatever barrier lies between them. A vertical level keeps the atoms of its first charge, and has no attraction between electron and hole. Each method's edges are its own highest filled and lowest empty levels of the same cell with nothing added. They can be tail states, and they and the film's own traps can lie on the miscoordinated atoms that a fast quench leaves. U is the level at which a charge gains an electron less that at which it loses one. It is given only at sites where every carrier is on or beside the defect, and the spin on the Gd changes in both steps with no bond between anions made or broken, so its mean needn't be the difference of the mean levels. A carrier counts as spread if under about half of it lies in a sphere of 15 atoms' volume. So small a cell can't hold a shallow, hydrogen-like state. A state with no unpaired electron is spin-restricted. Each method has its own state of each charge, which is the lowest that it found, except that one with a spread carrier has to be 0.7 eV lower to count, and one with a carrier trapped elsewhere 0.5 eV. Charges that weren't tried can be lower, as the film itself can trap further carriers. A bond is any contact within 0.45 Å of the covalent radii's sum that no third atom bridges at over 80°. Formation energies have the Fermi level at the method's own valence edge, and exchange atoms with hcp Gd and bcc Ta. They leave out what the glass itself gained, where undoing the defect shows a gain. If the Gd held all the change, its formal valence would be the charge plus 5. An atom's spin or share is that in its Voronoi cell.", "charges_tried": ["0", "−1", "−2"], "site": "1 of 6", "place_angstrom": [3.16, 1.22, 9.7], "bonds_of_the_Ta_that_was_there_in_r2scan": "O at 1.84, O at 1.89, O at 2.00, O at 2.01, O at 2.03, O at 2.13 Å", "the_host_cells_atoms_by_number_of_bonds_in_r2scan": {"O": {"2": 53, "3": 22}, "Ta": {"5": 9, "6": 20, "7": 1}}, "structure_before_relaxing_made_from_the_r2scan_host": {"lattice_angstrom": [[11.413, -0.349, -0.217], [-0.349, 11.32, 0.13], [-0.217, 0.13, 11.125]], "positions_angstrom": {"O1": [8.39, 8.03, 9.64], "O2": [5.21, 3.06, 1.51], "O3": [7.69, 10.3, 8.72], "O4": [4.25, 1.83, 8.13], "O5": [6.27, 1.08, 4.28], "O6": [5.85, 6.81, 9.1], "O7": [4.13, 5.44, 6.31], "O8": [10.69, 1.02, 4.06], "O9": [8.63, 0.53, 6.04], "O10": [5.92, 9.08, 10.5], "O11": [3.2, 9.25, 10.87], "O12": [-0.06, 3.34, 7.17], "O13": [9.57, 10.36, 0.02], "O14": [6.86, 10.73, 1.04], "O15": [0.57, 10.47, 2.25], "O16": [1.5, 1.7, 1.94], "O17": [8.65, 8.27, 1.44], "O18": [6.28, 3.87, 9.94], "O19": [6.14, 5.51, 0.68], "O20": [3.11, 7.39, 8.04], "O21": [9.28, 5.94, 2.8], "O22": [1.87, -0.03, 10.65], "O23": [9.98, 3.54, 9.46], "O24": [7.25, 4.32, 3.04], "O25": [9.88, 3.52, 2.8], "O26": [8.43, 2.85, 4.96], "O27": [3.79, 1.83, 3.54], "O28": [4.26, 0.06, 5.82], "O29": [0.79, 9.4, 8.11], "O30": [2.76, 4.32, 2.14], "O31": [4.85, 0.27, 10.2], "O32": [7.99, 2.65, 7.74], "O33": [5.07, 8.6, 1.82], "O34": [8.62, 4.3, 0.26], "O35": [10.56, 4.83, 5.13], "O36": [10.38, 7.06, 7.51], "O37": [-0.1, 9.56, 10.89], "O38": [4.64, -0.11, 1.82], "O39": [7.36, 7.9, 7.12], "O40": [9.51, 7.58, 5.26], "O41": [2.03, 5.76, 4.74], "O42": [10.84, 8.05, 3.03], "O43": [1.51, 5.67, 7.2], "O44": [3.31, 2.27, -0.01], "O45": [3.38, 6.04, 10.67], "O46": [-0.06, 10.22, 5.11], "O47": [5.37, 9.81, 4.08], "O48": [7.79, 2.05, 1.37], "O49": [1.08, 4.5, 9.56], "O50": [0.58, 5.94, 2.25], "O51": [5.66, 3.14, 6.14], "O52": [4.26, 6.37, 3.05], "O53": [8.23, 5.36, 8.29], "O54": [10.3, 0.76, 1.53], "O55": [6.51, 0.71, 7.27], "O56": [1.75, 1.97, 8.68], "O57": [1.31, 8.18, 5.63], "O58": [0.87, 3.44, 4.14], "O59": [4.16, 7.89, 5.22], "O60": [0.0, 1.75, 10.65], "O61": [-0.08, 3.71, 1.16], "O62": [7.08, 7.5, 3.71], "O63": [2.76, 10.75, 8.67], "O64": [1.24, 7.51, 9.92], "O65": [10.34, 6.47, 0.13], "O66": [8.16, 1.45, 9.95], "O67": [2.15, 7.98, 2.87], "O68": [8.76, 9.84, 3.85], "O69": [7.89, 5.47, 5.55], "O70": [9.85, 9.88, 6.76], "O71": [5.2, 9.53, 7.87], "O72": [10.32, 0.97, 8.2], "O73": [2.59, 10.44, 4.03], "O74": [3.85, 4.58, 8.75], "O75": [2.52, 3.27, 6.22], "Ta76": [1.1, 9.34, 3.69], "Ta77": [3.37, 2.61, 1.91], "Ta78": [4.61, 0.02, 3.74], "Ta79": [1.64, 9.44, 9.86], "Ta80": [-0.04, 2.52, 2.77], "Ta81": [8.88, 4.51, 4.22], "Ta82": [5.29, 7.96, 3.55], "Ta83": [5.01, 10.03, 0.52], "Ta84": [5.13, 5.49, 10.12], "Ta85": [-0.27, 8.85, 6.7], "Ta86": [9.63, 10.88, 5.09], "Ta87": [9.72, 8.22, -0.1], "Ta88": [4.08, 3.7, 7.03], "Ta89": [6.92, 3.82, 1.33], "Ta90": [2.92, 6.97, 6.23], "Ta91": [0.11, 2.85, 9.08], "Ta92": [0.8, 4.33, 5.88], "Ta93": [10.36, 4.92, 1.32], "Ta94": [4.39, 11.24, 7.65], "Ta95": [8.16, 3.8, 9.28], "Ta96": [2.38, 6.06, 2.94], "Ta97": [8.63, 6.63, 6.84], "Ta98": [8.56, 0.57, 0.56], "Ta99": [8.53, 0.69, 8.09], "Ta100": [6.61, 8.67, 8.83], "Ta101": [0.32, 0.05, 0.55], "Ta102": [9.0, 7.9, 3.32], "Ta103": [2.12, 6.02, 9.21], "Ta104": [7.01, 1.89, 5.72], "Gd105": [3.16, 1.22, 9.7]}}, "gap_in_hse06_ev": 4.85, "gap_in_r2scan_ev": 3.75, "levels": [{"charges": "0/−1", "above_valence_edge_in_hse06_ev": 2.07, "below_conduction_edge_in_hse06_ev": 2.78, "above_valence_edge_in_r2scan_ev": 1.14, "notes_on_hse06": ["Here the spin changes on the atoms beside the Gd, and hardly on the Gd itself."]}, {"charges": "−1/−2", "above_valence_edge_in_hse06_ev": 1.42, "below_conduction_edge_in_hse06_ev": 3.44, "above_valence_edge_in_r2scan_ev": 0.62, "notes_on_hse06": ["Here the spin changes on the atoms beside the Gd, and hardly on the Gd itself."]}, {"charges": "0/−2", "above_valence_edge_in_hse06_ev": 1.75, "below_conduction_edge_in_hse06_ev": 3.11, "above_valence_edge_in_r2scan_ev": 0.88}], "vertical_levels": [{"from_charge": "−1", "to_charge": "−2", "above_valence_edge_in_hse06_ev": 3.33, "below_conduction_edge_in_hse06_ev": 1.52}], "states_in_hse06": [{"charge": "0", "unpaired_electrons": 7, "carriers": "on or beside the defect", "lowest_of_the_charges_tried_at_fermi_levels": "below 1.75 eV", "formation_energy_in_r2scan_ev": 3.32, "bonds_of_the_added_Gd": "O at 2.26, O at 2.27, O at 2.29, O at 2.29, O at 2.31, O at 2.46, O at 2.64, O at 2.76 Å", "new_bonds_between_anions": ["O2–O44 at 1.45 Å"], "atoms_with_most_spin": [{"atom": "Gd105", "spin": 6.98}], "other_minima": [{"uncorrected_energy_over_this_in_hse06_ev": 0.09, "unpaired_electrons": 7}, {"uncorrected_energy_over_this_in_hse06_ev": 0.71, "unpaired_electrons": 7, "carriers": "some trapped elsewhere in the film"}, {"uncorrected_energy_over_this_in_hse06_ev": 1.15, "unpaired_electrons": 9}], "unpaired_electrons_tried_in_either_method": [7, 9], "starts": {"HSE06": 4, "r²SCAN": 34}, "largest_force_ev_per_angstrom": 0.022, "relaxed_positions_of_atoms_that_moved_over_0.15_angstrom": {"O1": [8.44, 7.87, 9.7], "O2": [5.12, 2.63, 1.44], "O3": [7.75, 10.07, 8.64], "O4": [4.08, 1.49, 7.74], "O5": [6.17, 0.93, 4.34], "O6": [5.88, 6.6, 9.03], "O7": [3.84, 5.33, 6.95], "O8": [10.44, 1.06, 3.77], "O9": [8.53, 0.53, 5.83], "O10": [6.02, 8.93, 10.55], "O11": [3.31, 9.11, 10.91], "O15": [0.37, 10.58, 2.31], "O18": [6.71, 3.88, 9.99], "O19": [5.67, 5.11, 0.56], "O20": [2.69, 7.63, 8.04], "O22": [2.03, -0.21, 10.96], "O23": [9.87, 3.22, 9.61], "O24": [7.16, 4.35, 2.84], "O26": [8.1, 2.86, 4.86], "O27": [3.81, 1.76, 3.79], "O28": [4.25, -0.42, 5.85], "O29": [0.57, 9.61, 8.27], "O30": [2.83, 4.32, 2.57], "O31": [5.03, 0.09, 10.1], "O32": [8.06, 2.41, 7.43], "O33": [5.27, 8.54, 1.83], "O34": [8.66, 4.74, 0.55], "O35": [10.32, 4.8, 5.15], "O38": [4.71, -0.28, 1.89], "O39": [7.46, 7.72, 7.18], "O40": [9.5, 7.74, 5.25], "O41": [1.93, 5.84, 4.85], "O43": [1.23, 5.76, 7.18], "O44": [4.06, 2.65, 0.45], "O45": [3.23, 5.82, 10.06], "O46": [-0.15, 10.4, 5.16], "O47": [5.25, 9.62, 4.17], "O48": [7.84, 2.13, 1.02], "O49": [0.65, 4.73, 9.57], "O50": [0.74, 6.04, 2.26], "O51": [5.4, 3.05, 6.15], "O52": [4.27, 6.37, 2.86], "O53": [8.52, 5.12, 8.01], "O54": [10.37, 0.98, 1.13], "O55": [6.5, 0.51, 7.24], "O56": [2.02, 2.8, 8.46], "O57": [1.18, 8.4, 5.66], "O58": [0.66, 3.48, 4.1], "O59": [4.14, 7.53, 5.21], "O60": [0.63, 1.73, 10.46], "O61": [-0.06, 3.88, 1.15], "O63": [2.76, 10.6, 8.73], "O64": [1.08, 7.63, 10.12], "O65": [10.51, 6.6, 0.22], "O66": [8.08, 1.2, 9.61], "O67": [2.21, 8.1, 3.07], "O68": [8.67, 9.85, 3.73], "O69": [7.79, 5.57, 5.38], "O70": [9.68, 10.13, 6.76], "O71": [5.23, 9.27, 7.95], "O73": [2.41, 10.64, 3.94], "O74": [4.41, 3.71, 8.94], "O75": [2.33, 3.38, 5.98], "Ta76": [1.04, 9.38, 3.83], "Ta77": [3.26, 2.6, 2.29], "Ta78": [4.59, -0.14, 3.79], "Ta79": [1.74, 9.5, 9.97], "Ta80": [-0.17, 2.63, 2.64], "Ta81": [8.66, 4.46, 4.14], "Ta84": [5.03, 5.22, 9.89], "Ta85": [-0.33, 9.08, 6.81], "Ta86": [9.53, 10.94, 4.9], "Ta88": [3.75, 3.31, 7.15], "Ta89": [7.1, 3.89, 1.06], "Ta90": [2.89, 6.84, 6.36], "Ta92": [0.62, 4.37, 5.84], "Ta93": [10.42, 5.11, 1.4], "Ta94": [4.38, 10.96, 7.69], "Ta95": [8.24, 3.53, 8.91], "Ta96": [2.4, 6.19, 3.08], "Ta97": [8.74, 6.57, 6.7], "Ta98": [8.58, 0.55, 0.26], "Ta99": [8.7, 0.33, 7.81], "Ta100": [6.64, 8.45, 8.89], "Ta103": [1.66, 6.23, 9.12], "Ta104": [6.8, 1.84, 5.79], "Gd105": [3.18, 1.41, 9.83]}}, {"charge": "−1", "unpaired_electrons": 8, "carriers": "on or beside the defect", "formation_energy_in_r2scan_ev": 4.46, "correction_included_in_hse06_ev": -0.05, "bonds_of_the_added_Gd": "O at 2.09, O at 2.22, O at 2.28, O at 2.32, O at 2.42, O at 2.48, O at 2.56, O at 2.83 Å", "atoms_with_most_spin": [{"atom": "Gd105", "spin": 6.96}, {"atom": "O31", "spin": 0.78, "from_the_added_atom_angstrom": 2.4, "bonds": "Ta at 2.22, Ta at 2.38, Gd at 2.42 Å"}, {"atom": "O63", "spin": 0.21, "from_the_added_atom_angstrom": 2.5, "bonds": "Ta at 1.98, Ta at 1.99, Gd at 2.48 Å"}], "other_minima": [{"uncorrected_energy_over_this_in_hse06_ev": 0.08, "unpaired_electrons": 8}, {"uncorrected_energy_over_this_in_hse06_ev": 0.11, "unpaired_electrons": 8, "carriers": "some trapped elsewhere in the film"}, {"uncorrected_energy_over_this_in_hse06_ev": 0.26, "unpaired_electrons": 8}], "unpaired_electrons_tried_in_either_method": [8], "starts": {"HSE06": 4, "r²SCAN": 18}, "largest_force_ev_per_angstrom": 0.029, "relaxed_positions_of_atoms_that_moved_over_0.15_angstrom": {"O1": [8.41, 7.82, 9.73], "O2": [5.4, 2.94, 1.81], "O3": [7.76, 10.03, 8.62], "O4": [4.0, 1.41, 7.63], "O5": [6.18, 0.88, 4.35], "O6": [5.87, 6.53, 8.9], "O7": [3.86, 5.3, 6.95], "O8": [10.51, 1.05, 3.79], "O9": [8.55, 0.54, 5.84], "O10": [5.99, 8.8, 10.46], "O11": [3.27, 9.02, 10.98], "O12": [-0.21, 3.31, 7.11], "O14": [6.81, 10.78, 0.79], "O15": [0.41, 10.56, 2.27], "O16": [1.57, 1.88, 2.09], "O18": [6.68, 3.82, 10.03], "O19": [5.74, 5.24, 0.48], "O20": [2.67, 7.6, 8.08], "O21": [9.37, 6.03, 2.93], "O22": [1.98, -0.31, 10.91], "O23": [9.86, 3.14, 9.65], "O24": [7.22, 4.55, 2.88], "O26": [8.1, 2.85, 4.82], "O27": [3.85, 1.69, 3.57], "O28": [4.3, -0.46, 5.77], "O29": [0.65, 9.65, 8.26], "O30": [2.84, 4.42, 2.33], "O31": [4.98, -0.11, 9.84], "O32": [8.03, 2.43, 7.46], "O33": [5.4, 8.4, 1.84], "O34": [8.66, 4.68, 0.56], "O35": [10.29, 4.93, 5.31], "O36": [10.56, 7.15, 7.48], "O38": [4.72, -0.41, 1.81], "O39": [7.63, 7.63, 7.2], "O40": [9.58, 7.73, 5.28], "O41": [1.96, 5.85, 4.87], "O43": [1.26, 5.73, 7.2], "O44": [3.46, 2.51, 0.23], "O45": [3.23, 5.73, 10.01], "O46": [-0.13, 10.38, 5.15], "O47": [5.26, 9.61, 4.07], "O48": [7.89, 2.14, 1.03], "O49": [0.6, 4.7, 9.57], "O51": [5.4, 3.02, 6.11], "O53": [8.61, 5.09, 8.08], "O54": [10.39, 0.95, 1.14], "O55": [6.52, 0.5, 7.23], "O56": [1.98, 2.78, 8.42], "O57": [1.21, 8.39, 5.65], "O58": [0.62, 3.58, 4.12], "O59": [4.24, 7.57, 5.36], "O60": [0.59, 1.64, 10.41], "O61": [-0.08, 3.87, 1.15], "O62": [7.15, 7.47, 3.85], "O63": [2.91, 10.44, 8.78], "O64": [1.06, 7.57, 10.16], "O65": [10.49, 6.61, 0.29], "O66": [8.07, 1.18, 9.61], "O67": [2.2, 8.08, 3.02], "O70": [9.72, 10.12, 6.77], "O71": [5.32, 9.21, 7.81], "O73": [2.41, 10.61, 3.94], "O74": [4.45, 3.64, 8.89], "O75": [2.32, 3.39, 5.97], "Ta77": [3.47, 2.73, 2.03], "Ta80": [-0.07, 2.6, 2.62], "Ta81": [8.68, 4.48, 4.14], "Ta82": [5.35, 7.82, 3.67], "Ta83": [5.09, 9.69, 0.56], "Ta84": [5.06, 5.18, 9.83], "Ta85": [-0.29, 9.07, 6.8], "Ta86": [9.57, 10.95, 4.91], "Ta88": [3.76, 3.25, 7.12], "Ta90": [2.93, 6.81, 6.4], "Ta92": [0.6, 4.38, 5.83], "Ta93": [10.31, 5.04, 1.4], "Ta94": [4.44, 10.9, 7.62], "Ta95": [8.23, 3.51, 8.97], "Ta97": [8.89, 6.45, 6.69], "Ta98": [8.55, 0.57, 0.27], "Ta99": [8.68, 0.32, 7.81], "Ta100": [6.68, 8.37, 8.8], "Ta103": [1.65, 6.16, 9.13], "Ta104": [6.82, 1.83, 5.75], "Gd105": [3.04, 1.34, 9.74]}}, {"charge": "−2", "unpaired_electrons": 7, "carriers": "on or beside the defect", "lowest_of_the_charges_tried_at_fermi_levels": "above 1.75 eV", "formation_energy_in_r2scan_ev": 5.08, "correction_included_in_hse06_ev": 0.06, "bonds_of_the_added_Gd": "O at 2.09, O at 2.16, O at 2.27, O at 2.27, O at 2.31, O at 2.49 Å", "atoms_with_most_spin": [{"atom": "Gd105", "spin": 6.97}], "other_minima": [{"uncorrected_energy_over_this_in_hse06_ev": 0.09, "unpaired_electrons": 7}], "unpaired_electrons_tried_in_either_method": [7], "starts": {"HSE06": 3, "r²SCAN": 19}, "largest_force_ev_per_angstrom": 0.028, "relaxed_positions_of_atoms_that_moved_over_0.15_angstrom": {"O4": [4.31, 1.81, 7.85], "O10": [6.03, 8.93, 10.53], "O16": [1.56, 1.83, 2.25], "O28": [4.33, -0.08, 5.78], "O30": [2.78, 4.48, 2.31], "O31": [5.17, 0.06, 10.02], "O35": [10.45, 4.89, 5.2], "O44": [3.04, 2.65, 0.21], "O58": [0.72, 3.53, 4.22], "O74": [3.95, 4.41, 8.71], "Ta77": [3.33, 2.78, 1.99], "Ta96": [2.3, 6.2, 3.0], "Gd105": [3.34, 1.39, 9.86]}}]}